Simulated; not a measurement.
{"film": "NiSi2", "face": "NiSi₂(111)", "precursor": "NiCp2", "co_reactants": ["SiH3CH3"], "abbreviations": {"CpH": "cyclopentadiene, C5H6", "Cp": "cyclopentadienyl, C5H5"}, "about": "A calculated cycle of thermal atomic layer deposition (ALD), in growth on one face of the film itself, so it says nothing of nucleation on another material. Its values are calculated, and use a measurement only where they say so. The precursor and the process may never have been tried, and volatility wasn't calculated. * marks an adsorbed species, (g) a gas and (s) a solid. Formulas show which atoms are joined, and no multiple bonds.", "caveat": "In rev-vdW-DF2's tests of this slab with Cl, CO and an adatom, a finer k-mesh than the energies' moved an energy of adsorption by up to 0.02 eV (2.5%), a wider cell (where the site was the same) by 0.009 eV (1.1%), and more held layers by 0.01 eV (1.2%), where the percentages are of those energies' mean size.", "series": ["Thermal ALD on NiSi₂(111) with SiH3CH3, in which the metal's precursor changes", "Thermal ALD on NiSi₂(111) from NiCp2, in which the co-reactant changes", "Thermal ALD from NiCp2 and SiH3CH3, in which the film or its face changes"], "conditions": "NiCp2 at 10 Pa for 2 s, then SiH3CH3 at 100 Pa for 10 s, each followed by 5 s in vacuum.", "method": {"slab": "The slab was cut from the crystal at rev-vdW-DF2's lattice (a = 5.437 Å), and is 10.9 Å thick, with its lowest 50% of atoms held and Si outermost. In rev-vdW-DF2 it had the lowest surface energy of 18 endings of 9 low-index faces that aren't polar, each in its smallest cell, at chemical potentials midway between those of the film's equilibria with its two neighbouring solids.", "dft": "Plane-wave PAW DFT in our DFT code. Each adsorbed fragment and each step was calculated alone on a slab about 11 to 14 Å wide. Learned potentials proposed poses and paths, and rev-vdW-DF2 gave the structures and the adsorbates' harmonic vibrations. r²SCAN+rVV10, optB88-vdW and RPBE are single points on those. optB88-vdW is close kin to rev-vdW-DF2, so their agreement shows little. RPBE has no dispersion, and can leave a molecule unbound on those structures, which acts as a false barrier to its landing, so its kinetics means little for bulky precursors.", "network": "The steps were listed by rule: the loss of each ligand, the scissions of small fragments, chosen transfers of H and of ligands, and the ways to volatile products. A step outside that list may be faster. A metal complex or silane that any of our cycles doses is taken only in the pose in which it lands, even where a step makes it on the face. Some have a form that is lower by 0.2 to about 2 eV, so such a step can be far too slow. A larger ligand breaks down only by the one or two routes that a rough search with the learned potential PET-MAD found easiest, and takes H in one order. That choice matters: for one Ru precursor, adding other cycles' carbon fragments cut the growth 7 to 600 times, and the precursor's own deposition thousands of times.", "rates": "Harmonic transition-state theory, on the adsorbates' own modes less a saddle's lowest, with those under 50 cm⁻¹ raised to that, and ideal gases with their full entropy. There's no tunnelling, and equivalent paths count once. Diffusion and a molecule's landing in its adsorbed state are assumed to have no barrier. An atom joins or leaves a solid, with no barrier, as a bare adatom. On a flat face a lone one usually lies well above the solid, so the last ligand may leave more easily at a real step or island. A metal atom can also do so with one of the face's O, as at a kink, and in a further run with one halogen. Either can give etching, which may or may not be real. Where DFT's layers of a compound film's own elements, or of Al or Zn, gather into islands, atoms also pass straight between those and the solids, which can speed etching as well as growth, though a step's values are a lone adatom's. Other atoms first have to leave theirs.", "simulation": "Our own mean-field rate equations, with 15 sites a nm² and nothing fitted to measurements, ran from the clean face for up to 100 cycles. Residues can go on building up for thousands, so even a growth that isn't marked as still changing may later fall, or stop. By-products never return, one with a metal, Si or B but no C or H leaves no faster than its vapour pressure in that functional allows (where it isn't also a reactant, and the calculated solids and 100 Pa of O2 can make it up; RPBE's is often many powers of ten above the others', and can give false etching), and the face keeps its structure. In a cycle, residues stay on top and block the face, and a solid that their chemical potentials favour is only noted. The precursor was also run by itself, on the steps that all its cycles on this face share, and once more with its metal's carbides, nitrides, oxides and phosphides free to grow and one atomic layer of the film within reach. Any carbon of its own can also become graphite, with no barrier, in a third such run, and in no other. In those three its own O, and its N except on a nitride, are crowded as its other fragments are. No other solid has a surface of its own, so the model can miss the growth of an oxide that ends a real window. The cycles ended sooner only where they repeated exactly, or were very slow to integrate. Any others are marked as still changing if their deposit varied by over 5% plus 0.005 atoms a nm² in the last 30, unless they swing. A swing's mean can depend on the time steps. The metal and each calculated compound of the film's two elements can grow, with no barrier to nucleation or to mixing, though a bare metal atom reaches a compound only through its pure solid, and one atomic layer of the earlier film can react in each cycle, or in the whole of a reactant's run by itself. Many windows rest on that depth. Si or B that nothing takes up stays adsorbed, so its dose limits itself by assumption. Bare foreign adatoms that are under 1e-20 a site name no solid, unless the face also holds islands of them, or bare carbon chains.", "crowding": "A fragment's binding weakens as in DFT's layers of it, or of one with the same two or more atoms other than H, and steeply beyond the densest, which a small cell can make too sharp for a large ligand. Any other, and NH3, is raised by the layer's spreading pressure times its van der Waals footprint, and if it's volatile by at most its binding. Any attraction in DFT's layers is left out, unless single atoms gather into islands. A gas with a calculated vapour pressure counts as volatile above 1e-4 Pa, a sharp switch that can itself start or stop the growth. Only this cycle's own layers lend their curves, so another cycle on this face may crowd the same fragment differently. A molecule that may lie on top of the layer takes almost no room, so one that evaporates slowly can pile up past a layer. A metal complex's saddle is raised as its reactants are, and any other by the mean of its two sides. There are no hydrogen bonds between unlike species, so NH3 and H2O are hindered too much. In 5678 of our rev-vdW-DF2 calculations of a fragment or a saddle in a layer of another, made after this rule was chosen, the mean rise was 0.52 eV, and 0.80 eV by this rule, whose mean error was 0.50 eV (77% of the rises' mean size). 40% of those layers were of O, CO, Cl or F, and 75% on pure metals. A full layer can jam, since a step's products need their whole size in it, which can give a false lack of growth. Growth can be very sensitive to those sizes: making one residue 7% smaller cut one cycle's a hundredfold, and giving fragments that differ only in H their own sizes, in place of one, moved some onsets by over 200 K, in several functionals alike. The model also assumes that H crowds only H, that bare metal atoms crowd only each other, that a co-reactant's own O, N, halogen, Si, B, Al or Zn species crowd only each other (but for O beside a halide or oxide precursor), and that all the rest crowd each other. In DFT's layers those groups do crowd each other. The assumption stands in for a real layer's defects and for reactions on top of it, so the groups' amounts can add up to more than a real face holds. One further run has a single group. Where a layer was calculated in two cells, and its lone fragment binds more strongly in the wider one than in the narrower, that gain is left out, as is any smaller repulsion."}, "checks_against_measurements": ["This model missed our pass mark against published processes (70% of each outcome right, and temperatures within 50 K, better than guessing their median and 75% in order). So did an earlier version, whose cases guided its changes. It ran at its own doses, on flat faces, and is fitted to no case, but wasn't built blind to any. Growth counted, self-limited or not, at any temperature that the paper tried, unless one foreign solid stayed favoured. The figures are rev-vdW-DF2's. Its new cases are too few for a pass. Of 6 processes that grew the metal, it grew it in 3, but all of those are just old cases with one more dose. In 6 that grew an oxide or a nitride, it grew no metal, but nothing else either. For 7 precursors, its temperatures of decomposition were a mean 219 K from the published ones (42% of the absolute temperature; +162 K with its sign), or 120 K (23%; +40 K) if their carbon can become graphite, against 85 K for guessing their median. Many of the published ones are only upper bounds, and one is disputed. On the old cases, which are no test of the changes, it grew the metal in 19 of the 24 that did (RPBE in 4, and rev-vdW-DF2 in 2 if every adsorbate crowds every other), and wrongly in 3 of the 11 that didn't. It was off by 78 K (16%; +58 K) in 18 lowest reported temperatures of growth, against 47 K for guessing, and by 267 K (50%; +255 K) in 8 of decomposition, or 126 K (24%; +37 K) with graphite, against 86 K. Temperatures outside 50 to 650 °C count as those ends, and without graphite 9 of the 15 precursors didn't decompose below 650 °C. Most of the processes that grew the metal burn the ligands of Ru, Rh or Ir, and none confirms the model's growth from a chloride, or of a silicide or an aluminide.", "Against the tabulated enthalpies of 26 whole reactions of 12 precursors (halides, carbonyls and RuO₄), for each molecule of precursor, the mean absolute error was 1.57 eV (47% of the mean size) in rev-vdW-DF2, 1.59 (47%) in r²SCAN+rVV10, 1.94 (57%) in optB88-vdW and 1.76 (52%) in RPBE. Every one was too far uphill in every method, so the methods' spread doesn't show this error. VASP repeated three of them in all but RPBE, and was a further 0.05 to 0.36 eV uphill (2% to 13% of the error). In rev-vdW-DF2, 93 differences between them of over 0.3 eV (5.1 on average) were 15% off, and 95% had the right sign. So rev-vdW-DF2 missed our pass mark (0.5 eV and 15%). For 3 that burn two precursors' ligands, the mean absolute error was 5.53 eV (8.9% of the mean size) in rev-vdW-DF2, 4.46 (7.1%) in r²SCAN+rVV10, 5.67 (9.1%) in optB88-vdW and 4.88 (7.8%) in RPBE. So rev-vdW-DF2 missed our pass mark (the same).", "Against 15 barriers of small molecules on Ru, Rh, Ir and NiAl, derived from measurements (three are those of functionals that match molecular beams, one of them RPBE), the mean absolute error was 0.41 eV (46% of the mean size) in rev-vdW-DF2, 0.50 (55%) in r²SCAN+rVV10, 0.35 (39%) in optB88-vdW and 0.16 (18%) in RPBE. On average rev-vdW-DF2 put the 7 from the gas 0.56 eV (77%) too low, the 5 splittings on the surface 0.29 eV (31%) too low and the 3 recombinations 0.28 eV (22%) too high. In rev-vdW-DF2, 29 differences between them of over 0.2 eV (0.87 on average) were 58% off, and 86% had the right sign. So rev-vdW-DF2 missed our pass mark (0.2 eV and 25%, with differences under 50% off and 85% right in sign). RPBE met it. Trends between faces are barely tested. No measured case had a halogen, a precursor or a large ligand, or was on Mo or a silicide.", "Against 9 binding energies of H, O and small molecules on Ru, Rh and Ir, derived from measurements, the mean absolute error was 0.33 eV (29% of the mean size) in rev-vdW-DF2, 0.49 (43%) in r²SCAN+rVV10, 0.33 (29%) in optB88-vdW and 0.29 (25%) in RPBE. In rev-vdW-DF2, all of them were too strong. RPBE's error is mostly that of NH₃ and two alkanes, which it binds too weakly or not at all. In rev-vdW-DF2, 7 differences between them of over 0.2 eV (0.61 on average) were 25% off, and 100% had the right sign. So rev-vdW-DF2 missed our pass mark (0.2 eV and 25%, with differences under 50% off and 85% right in sign). Trends between faces are barely tested. No measured case had a halogen, a precursor or a large ligand, or was on Mo or a compound."], "this_network": {"fragments": 56, "steps": {"with a saddle": 74, "with no saddle on their lowest proposed path": 2, "with an estimated top": 1}, "layers": 12}, "how_steps_are_given": "Each functional's list is the reaction energy and the barrier (electronic, in eV), and log10 of the rate constant per second at 200, 300 and 400 °C. All are for the bare face, and count from reactants that lie apart, so crowding changes them. A rate is the constant times each reactant's coverage, and a landing's is for one site at its dose's pressure. The bonds and the prefactor are rev-vdW-DF2's, and the prefactor goes with the electronic barrier at 300 °C. The lists of fastest steps rank only scissions, chosen transfers and desorption, and not additions or most other reverse steps, which may be faster.", "cycle": {"simulation": "rev-vdW-DF2's at 350 °C", "outcome": "self-limited growth, off the film's composition, with solid C favoured", "its last cycle's balance for each Ni atom, to two figures, without traces but with side reactions, which an endless supply of gas can make huge": "NiCp2(g) + 1.3 SiH3CH3(g) → 0.26 NiSi2(s) + 0.74 NiSi(s) + 2 CpH(g) + 0.55 C2H4(g) + 1.5 H2(g) + 0.1 CH3(g)", "route": "One closed route along that cycle's net flows, for one unit of NiSi. Others run beside it, so its net reaction needn't be the balance.", "net": {"reaction": "NiCp2(g) + SiH3CH3(g) → NiSi(s) + 2 CpH(g) + 1/2 C2H4(g) + H2(g)", "electronic energy, and free energy at 200, 300 and 400 °C with each gas at 1 bar, in eV": {"rev-vdW-DF2": [-1.19, -2.06, -2.24, -2.41], "r²SCAN+rVV10": [-0.64, -1.51, -1.69, -1.86], "optB88-vdW": [-1.04, -1.91, -2.09, -2.26], "RPBE": [-1.0, -1.87, -2.05, -2.22]}, "agreement": "The functionals agree on the sign at 300 °C, where they differ by up to 0.55 eV, or 27% of its mean size.", "by_other_methods": {"about": "Enthalpy at 298 K, partly from measurement. The gases and the solid's free atoms are in each method, in Gaussians, with rev-vdW-DF2's vibrations. The atoms condense by their elements' measured enthalpies of sublimation (CRC Handbook, 2000), and a compound forms from its elements in rev-vdW-DF2. It has no spin–orbit coupling, whose lowering of a heavy atom would put deposition further downhill. No rate or simulation uses it. Against the tabulated enthalpies of 12 reductions of gaseous halides and oxides by H₂, the mean absolute error was 0.46 eV (20% of the mean size) in ωB97M-V, 0.55 (23%) in ωB97M(2) and 0.35 (15%) in CCSD(T). So ωB97M-V missed our pass mark (0.5 eV and 15%). On the 26 reactions by which the slabs' methods were checked, the mean absolute error was 0.72 eV (21% of the mean size) in ωB97M-V, 0.85 (25%) in ωB97M(2) and 0.32 (9.4%) in CCSD(T). On the 3 that burn ligands, the mean absolute error was 1.68 eV (2.7% of the mean size) in ωB97M-V, 1.68 (2.7%) in ωB97M(2) and 0.32 (2.1%) in CCSD(T) (on the 1 that gave a value). No scored case had Rh or Ir. The double hybrid ωB97M(2) can break down on Ni and Co complexes: it gives 4.0 eV for Ni(CO)4 → Ni + 4 CO, over twice CCSD(T)'s 1.9. No scored case had Co.", "enthalpy_at_25_°C_eV": {"CCSD(T)": -0.56, "ωB97M-V": -1.04, "ωB97M(2)": -0.12}}}, "doses": [{"dose": "NiCp2", "sum": "NiSi2(s) + NiCp2(g) + CH3* → 2 NiSi(s) + 3/2 CpH(g) + 1/2 cyclo[CCHCHCHCH]* + 1/2 C2H4(g)", "steps": [{"step": "NiCp2(g) → NiCp2*", "rev-vdW-DF2": [-1.22, 0.0, 3.8, 3.7, 3.7], "r²SCAN+rVV10": [-1.02, 0.0, 3.8, 3.7, 3.7], "optB88-vdW": [-1.25, 0.0, 3.8, 3.7, 3.7], "RPBE": [-0.12, 0.0, -1.4, -1.4, -1.4]}, {"step": "NiCp2* → Ni(Cp)* + (Cp)*", "note": "Its top is the highest of several saddles.", "rev-vdW-DF2": [-1.87, 0.63, 6.7, 7.9, 8.7], "r²SCAN+rVV10": [-1.91, 0.54, 7.7, 8.7, 9.4], "optB88-vdW": [-1.89, 0.55, 7.6, 8.6, 9.3], "RPBE": [-1.37, 0.68, 6.2, 7.4, 8.3], "bonds_at_the_saddle": "Ni–C 2.12 Å", "log10_prefactor": 13.4}, {"step": "Ni(Cp)* → Ni* + (Cp)*", "rev-vdW-DF2": [0.28, 0.51, 7.8, 8.8, 9.4], "r²SCAN+rVV10": [0.31, 0.62, 6.7, 7.8, 8.6], "optB88-vdW": [0.23, 0.49, 8.0, 8.9, 9.5], "RPBE": [0.17, 0.51, 7.9, 8.8, 9.4], "bonds_at_the_saddle": "Ni–C 2.39 Å", "log10_prefactor": 13.2}, {"step": "(Cp)* → cyclo[CCHCHCHCH]* + H*", "times": "1/2", "rev-vdW-DF2": [0.08, 1.33, -0.6, 1.6, 3.2], "r²SCAN+rVV10": [-0.07, 1.25, 0.2, 2.3, 3.7], "optB88-vdW": [0.13, 1.44, -1.8, 0.6, 2.3], "RPBE": [0.25, 1.5, -2.4, 0.1, 1.9], "bonds_at_the_saddle": "C–H 1.75 Å", "log10_prefactor": 13.3}, {"step": "CH3* → CH2* + H*", "rev-vdW-DF2": [1.03, 1.88, -6.0, -2.8, -0.5], "r²SCAN+rVV10": [1.08, 2.01, -7.5, -4.0, -1.6], "optB88-vdW": [1.02, 1.93, -6.6, -3.3, -1.0], "RPBE": [1.15, 2.03, -7.7, -4.2, -1.7], "bonds_at_the_saddle": "C–H 1.75 Å", "log10_prefactor": 13.7}, {"step": "(Cp)* + H* → CpH*", "times": "3/2", "rev-vdW-DF2": [-0.36, 0.89, 3.7, 5.2, 6.3], "r²SCAN+rVV10": [-0.34, 0.99, 2.6, 4.3, 5.6], "optB88-vdW": [-0.31, 0.96, 2.9, 4.6, 5.8], "RPBE": [-0.25, 0.92, 3.3, 4.9, 6.1], "bonds_at_the_saddle": "C–H 1.33 Å", "log10_prefactor": 13.0}, {"step": "CpH* → CpH(g)", "times": "3/2", "rev-vdW-DF2": [1.46, 1.46, 3.5, 6.1, 7.8], "r²SCAN+rVV10": [1.65, 1.65, 1.5, 4.4, 6.4], "optB88-vdW": [1.48, 1.48, 3.3, 5.9, 7.7], "RPBE": [0.45, 0.45, 13.0, 13.1, 13.1], "log10_prefactor": 18.9}, {"step": "2 CH2* → C2H4*", "times": "1/2", "rev-vdW-DF2": [-0.92, 0.74, 4.8, 6.2, 7.2], "r²SCAN+rVV10": [-0.96, 0.72, 5.0, 6.4, 7.4], "optB88-vdW": [-0.93, 0.76, 4.7, 6.1, 7.1], "RPBE": [-1.06, 0.73, 4.9, 6.3, 7.3], "bonds_at_the_saddle": "C–C 2.28 Å", "log10_prefactor": 12.8}, {"step": "C2H4* → C2H4(g)", "times": "1/2", "rev-vdW-DF2": [1.13, 1.13, 5.5, 7.4, 8.8], "r²SCAN+rVV10": [1.31, 1.31, 3.6, 5.9, 7.5], "optB88-vdW": [1.15, 1.15, 5.3, 7.3, 8.7], "RPBE": [0.57, 0.57, 11.5, 12.4, 13.0], "log10_prefactor": 17.4}, {"step": "Ni* → Ni(s)", "reaction_energy_eV": {"rev-vdW-DF2": 0.28, "r²SCAN+rVV10": 0.28, "optB88-vdW": 0.23, "RPBE": 0.4}}, {"step": "NiSi2(s) → NiSi(s) + Si*", "times": "2", "reaction_energy_eV": {"rev-vdW-DF2": 0.1, "r²SCAN+rVV10": 0.3, "optB88-vdW": -0.01, "RPBE": 0.04}}, {"step": "1/2 Ni(s) + Si* → 1/2 NiSi2(s)", "times": "2", "reaction_energy_eV": {"rev-vdW-DF2": -0.59, "r²SCAN+rVV10": -0.73, "optB88-vdW": -0.47, "RPBE": -0.49}}]}, {"dose": "SiH3CH3", "sum": "NiSi(s) + 1/2 cyclo[CCHCHCHCH]* + SiH3CH3(g) → NiSi2(s) + 1/2 CpH(g) + H2(g) + CH3*", "steps": [{"step": "SiH3CH3(g) → SiH3CH3*", "rev-vdW-DF2": [-0.28, 0.0, 5.1, 5.0, 5.0], "r²SCAN+rVV10": [-0.28, 0.0, 5.1, 5.0, 5.0], "optB88-vdW": [-0.35, 0.0, 5.1, 5.0, 5.0], "RPBE": [0.14, 0.14, 1.3, 1.8, 2.2]}, {"step": "SiH3CH3* → SiH2CH3* + H*", "rev-vdW-DF2": [-0.75, 0.73, 4.8, 6.0, 6.9], "r²SCAN+rVV10": [-0.98, 0.67, 5.4, 6.5, 7.3], "optB88-vdW": [-0.73, 0.81, 3.9, 5.3, 6.3], "RPBE": [-0.61, 0.88, 3.2, 4.7, 5.8], "bonds_at_the_saddle": "Si–H 1.76 Å", "log10_prefactor": 12.5}, {"step": "SiH2CH3* → SiHCH3* + H*", "rev-vdW-DF2": [0.07, 0.76, 4.4, 5.8, 6.7], "r²SCAN+rVV10": [-0.02, 0.85, 3.5, 5.0, 6.1], "optB88-vdW": [0.15, 0.86, 3.4, 4.9, 6.0], "RPBE": [0.12, 0.85, 3.5, 5.0, 6.1], "bonds_at_the_saddle": "Si–H 1.58 Å", "log10_prefactor": 12.5}, {"step": "SiHCH3* → SiCH3* + H*", "rev-vdW-DF2": [-0.04, 0.41, 9.1, 9.8, 10.2], "r²SCAN+rVV10": [-0.09, 0.44, 8.8, 9.5, 10.0], "optB88-vdW": [-0.06, 0.43, 8.9, 9.6, 10.1], "RPBE": [-0.14, 0.37, 9.6, 10.2, 10.6], "bonds_at_the_saddle": "Si–H 2.05 Å", "log10_prefactor": 13.4}, {"step": "cyclo[CCHCHCHCH]* + H* → (Cp)*", "times": "1/2", "rev-vdW-DF2": [-0.08, 1.25, 0.3, 2.6, 4.2], "r²SCAN+rVV10": [0.07, 1.33, -0.5, 1.9, 3.6], "optB88-vdW": [-0.13, 1.31, -0.4, 2.0, 3.7], "RPBE": [-0.25, 1.25, 0.3, 2.5, 4.2], "bonds_at_the_saddle": "C–H 1.75 Å", "log10_prefactor": 13.6}, {"step": "(Cp)* + H* → CpH*", "times": "1/2", "values": "as above"}, {"step": "CpH* → CpH(g)", "times": "1/2", "values": "as above"}, {"step": "SiCH3* → CH3* + Si*", "rev-vdW-DF2": [-0.48, 0.99, 2.5, 4.3, 5.5], "r²SCAN+rVV10": [-0.48, 1.12, 1.2, 3.2, 4.6], "optB88-vdW": [-0.52, 1.01, 2.3, 4.1, 5.4], "RPBE": [-0.39, 1.1, 1.3, 3.3, 4.7], "bonds_at_the_saddle": "C–Si 2.22 Å", "log10_prefactor": 13.0}, {"step": "2 H* → H2*", "rev-vdW-DF2": [0.52, 1.32, 0.0, 2.3, 3.9], "r²SCAN+rVV10": [0.79, 1.58, -2.8, 0.0, 1.9], "optB88-vdW": [0.54, 1.36, -0.5, 1.9, 3.5], "RPBE": [0.45, 1.36, -0.5, 1.9, 3.5], "bonds_at_the_saddle": "H–H 1.08 Å", "log10_prefactor": 13.9}, {"step": "H2* → H2(g)", "rev-vdW-DF2": [0.05, 0.05, 11.3, 11.2, 11.1], "r²SCAN+rVV10": [0.04, 0.04, 11.4, 11.3, 11.2], "optB88-vdW": [0.06, 0.06, 11.1, 11.1, 11.0], "RPBE": [-0.02, 0.0, 12.0, 11.8, 11.6], "log10_prefactor": 11.6}, {"step": "NiSi(s) + Si* → NiSi2(s)", "reaction_energy_eV": {"rev-vdW-DF2": -0.1, "r²SCAN+rVV10": -0.3, "optB88-vdW": 0.01, "RPBE": -0.04}}]}]}, "competing_reactions": {"fastest_steps_of_each_reactant_and_ligand": {"NiCp2*": [{"step": "NiCp2* → NiCp2(g)", "rev-vdW-DF2": [1.22, 1.22, 6.4, 8.5, 10.0], "r²SCAN+rVV10": [1.02, 1.02, 8.5, 10.2, 11.4], "optB88-vdW": [1.25, 1.25, 6.1, 8.3, 9.8], "RPBE": [0.12, 0.12, 13.0, 13.1, 13.1], "log10_prefactor": 19.2}, {"step": "NiCp2* → Ni(Cp)* + (Cp)*", "values": "as above"}, {"step": "NiCp2* + H* → Ni(Cp)* + CpH*", "note": "Its top isn't a converged saddle, but is held where a learned potential's was.", "rev-vdW-DF2": [-2.23, 0.64, 6.7, 7.9, 8.7], "r²SCAN+rVV10": [-2.25, 0.55, 7.5, 8.6, 9.3], "optB88-vdW": [-2.19, 0.62, 6.8, 8.0, 8.8], "RPBE": [-1.62, 0.61, 7.0, 8.1, 8.9], "log10_prefactor": 13.5}], "SiH3CH3*": [{"step": "SiH3CH3* → SiH3CH3(g)", "rev-vdW-DF2": [0.28, 0.28, 12.3, 12.6, 12.8], "r²SCAN+rVV10": [0.28, 0.28, 12.3, 12.6, 12.8], "optB88-vdW": [0.35, 0.35, 11.6, 12.0, 12.3], "RPBE": [-0.14, 0.0, 13.0, 13.1, 13.1], "log10_prefactor": 15.1}, {"step": "SiH3CH3* → SiH2CH3* + H*", "values": "as above"}, {"step": "SiH3CH3* → SiH3* + CH3*", "rev-vdW-DF2": [-0.86, 1.59, -5.0, -2.1, 0.0], "r²SCAN+rVV10": [-1.09, 1.58, -4.8, -2.0, 0.0], "optB88-vdW": [-0.84, 1.68, -5.9, -2.8, -0.7], "RPBE": [-0.67, 1.82, -7.4, -4.1, -1.8], "bonds_at_the_saddle": "C–Si 2.27 Å", "log10_prefactor": 11.9}], "(Cp)*": [{"step": "(Cp)* → cyclo[CCHCHCHCH]* + H*", "values": "as above"}, {"step": "(Cp)* → CHCHCHCHCH*", "rev-vdW-DF2": [0.44, 1.66, -4.8, -1.9, 0.2], "r²SCAN+rVV10": [0.29, 1.63, -4.4, -1.5, 0.5], "optB88-vdW": [0.39, 1.69, -5.1, -2.1, 0.0], "RPBE": [0.52, 1.88, -7.1, -3.8, -1.4], "bonds_at_the_saddle": "C–C 2.45 Å", "log10_prefactor": 12.8}]}, "the_precursor_alone": {"about": "One dose and purge of the precursor on the clean face at 400 °C, in rev-vdW-DF2's simulation.", "gases_given_off_less_taken_up_per_nm2": {"NiCp2(g)": -3.9, "CpH(g)": 3.9, "C2H2(g)": 0.038}, "left_on_each_nm2": {"cyclo[CCHCHCHCH]*": 3.9, "Si*": 0.91}, "one_of_its_routes": "NiSi2(s) + NiCp2(g) → 2 NiSi(s) + CpH(g) + cyclo[CCHCHCHCH]*", "steps": [{"step": "NiCp2(g) → NiCp2*", "values": "as above"}, {"step": "NiCp2* → Ni(Cp)* + (Cp)*", "values": "as above"}, {"step": "Ni(Cp)* → Ni* + (Cp)*", "values": "as above"}, {"step": "(Cp)* → cyclo[CCHCHCHCH]* + H*", "values": "as above"}, {"step": "(Cp)* + H* → CpH*", "values": "as above"}, {"step": "CpH* → CpH(g)", "values": "as above"}, {"step": "Ni* → Ni(s)", "values": "as above"}, {"step": "NiSi2(s) → NiSi(s) + Si*", "times": "2", "values": "as above"}, {"step": "1/2 Ni(s) + Si* → 1/2 NiSi2(s)", "times": "2", "values": "as above"}]}, "by_thermodynamics": {"about": "Each reactant's most favourable overall reaction by itself or with the film, whatever its rate, among the calculated solids and this network's gases, by rev-vdW-DF2's free energy at 300 °C.", "NiCp2": {"reaction": "11 NiSi2(s) + NiCp2(g) → 12 NiSi(s) + 10 SiC(s) + 5 H2(g)", "electronic energy, and free energy at 200, 300 and 400 °C with each gas at 1 bar, in eV": {"rev-vdW-DF2": [-9.25, -11.6, -11.86, -12.13], "r²SCAN+rVV10": [-8.64, -10.99, -11.25, -11.52], "optB88-vdW": [-10.28, -12.62, -12.89, -13.16], "RPBE": [-5.39, -7.73, -7.99, -8.26]}, "agreement": "The functionals agree on the sign at 300 °C, where they differ by up to 4.90 eV, or 45% of its mean size."}, "SiH3CH3": {"reaction": "SiH3CH3(g) → SiC(s) + 3 H2(g)", "electronic energy, and free energy at 200, 300 and 400 °C with each gas at 1 bar, in eV": {"rev-vdW-DF2": [-0.01, -1.2, -1.38, -1.57], "r²SCAN+rVV10": [0.08, -1.11, -1.29, -1.48], "optB88-vdW": [0.03, -1.17, -1.35, -1.53], "RPBE": [0.6, -0.59, -0.77, -0.96]}, "agreement": "The functionals agree on the sign at 300 °C, where they differ by up to 0.61 eV, or 51% of its mean size."}}, "decomposition_in_the_gas": {"method": "Single points in Gaussian bases in our DFT code, on PBE0-D3(BJ) structures, for the single steps that a search with the learned potential OrbMol-v2 found likeliest. Saddles have transition-state theory's rates, and bonds that break without one a ceiling, from rejoining at every collision. The rates are for 10 Pa of the vapour in 100 Pa of N2, and are forward ones alone, so less is lost where the products rejoin. Surfaces, chains and routes of several steps aren't counted, and can be far faster. Against 5 measured rates of silanes' and aluminium alkyls' eliminations at high pressure, the rates were off by a mean factor of 18.1 in ωB97M-V, 19.8 in PBE0-D3(BJ) and 86.0 in r²SCAN-D4. As free-energy barriers, in ωB97M-V, 8 differences between them of over 0.2 eV (0.68 on average) were 29% off, and 100% had the right sign. So ωB97M-V missed our pass mark (tenfold, with differences under 50% off and 85% right in sign). No transition metal's rate was checked, nor the slowing at low pressure. These rates aren't in the simulation.", "NiCp2": {"fastest_at_400_°C": "NiCp2 → NiCp + Cp", "doubts": ["Some of these results are doubtful; see the notes after them."], "log10 of a ceiling on the calculated channels' forward rate per second at 200, 300 and 400 °C": {"ωB97M-V": [-16.3, -10.0, -5.5], "PBE0-D3(BJ)": [-17.3, -10.8, -6.2], "r²SCAN-D4": [-20.6, -13.5, -8.5], "ωB97M(2)": [-19.8, -12.8, -7.9], "CCSD(T)": [-20.6, -13.5, -8.5]}, "notes_on_the_results": {"doubts": ["ωB97M-V's energy of NiCp2 → NiCp + Cp is 38 kJ/mol below CCSD(T)'s 390 (both electronic), so the main value is unsure."]}}, "SiH3CH3": {"fastest_at_400_°C": "SiH3CH3 → SiHCH3 + H2", "doubts": ["This molecule is one of the check's. At 915 °C and high pressure, ωB97M-V's rate for single molecules is 1.8 times too slow."], "log10 of the calculated channels' forward rate per second at 200, 300 and 400 °C": {"ωB97M-V": [-14.1, -9.2, -5.7], "PBE0-D3(BJ)": [-12.9, -8.2, -4.9], "r²SCAN-D4": [-12.6, -7.9, -4.7], "ωB97M(2)": [-15.1, -10.0, -6.4], "CCSD(T)": [-14.6, -9.5, -6.0]}}}}, "simulated_growth": {"about": "Simulated every 25 °C. Growth is the metal's atoms a nm² in the last cycle, and counts from 0.15. It's unlimited, as in chemical vapour deposition, if it's over 30 or if a dose of the precursor by itself still deposits over a quarter as much after 200 to 1,900 s of it, on the shared steps, which lack any traps or routes that this cycle's add. That deposit may then still be changing, by tenfold or more. What one reactant deposits otherwise is named at about that share, and etching is a net loss of the metal. Such rates assume an endless supply of gas. Self-limited growth needn't be saturated, since the cycle may clear the residues that stop a reactant by itself. A window is where growth is self-limited, the metal's share of the deposit is within 9 at.% of the film's, the precursor doesn't go on depositing with its residues, and no foreign solid is named. One is named only if it's favoured at the end of every dose (in unlimited growth, of the precursor's), among the elements and the incomplete set of compounds, nearly all binary, that were calculated. The face also has to hold over one atom a nm² of each of its foreign elements, even if only in whole ligands, so a solid may be favoured within a window too. Of several, the one that gains most for each of its atoms is named, though another may be more stable. All four functionals put every checked deposition from a halide, a carbonyl or RuO4 too far uphill, by about half of its enthalpy's mean size, so a lack of growth, or etching, may be false even where they agree.", "doubt": "Any metal from the precursor by itself grows at this compound face's rates, though it would soon cover the face, so such growth may be false. The precursor's carbon has no sink in the model's main runs, so any that stays shuts the face, and limits the growth by assumption. A lack of deposition by the precursor alone, or a window's upper end, is therefore no sign that it's stable. In the other limit, if its carbon can also become graphite with no barrier, which may be too easy, the precursor alone first goes on depositing at 625 °C in rev-vdW-DF2. Only bare C atoms and chains become graphite, so any other fragments can jam the face, and delay that by over 100 K. In rev-vdW-DF2 at 400 °C a dose converts or removes nearly all of the main solid in the one layer within reach, so with a deeper reach it might go on. Near or below the simulated amounts of CH3*, DFT's layers rebuild the face or react, so their saturation is unsure, and a real face may go on reacting.", "rev-vdW-DF2": {"outcomes": {"50 to 150 °C": "no growth of NiSi2", "175 to 275 °C": "no growth of NiSi2, with solid C favoured", "300 to 325 °C": "self-limited growth, with solid C favoured", "350 to 375 °C": "self-limited growth, off the film's composition, with solid C favoured", "400 °C": "self-limited growth, with solid C favoured; a dose converts or removes nearly all of the main solid within reach, so the amounts may depend on that assumed depth", "425 to 625 °C": "self-limited growth, with solid C favoured", "650 °C": "self-limited growth"}, "°C": [100, 150, 200, 250, 300, 350, 400], "Ni in a cycle": [0.0065, 0.048, 0, 0, 0.3, 2.5, 4.4], "Si in a cycle": [0.0063, 0.057, 0, 0, 0.59, 3.1, 6.3], "Ni from the precursor alone, with no sink for its carbon": [0, 0.012, 0, 0, 0, 0, 0], "Ni from the precursor alone, if its residues can form solids, and its carbon graphite, with no barrier": [0, 0.012, 0, 0, 0, 0, 0], "still_changing_in_the_last_cycle": "125 to 175 and 275 °C", "earlier_cycles_that_did_grow_where_the_last_doesn't,_if_ten_or_more": {"200 °C": 25, "225 °C": 14, "250 °C": 10}, "C left in broken ligands by its first dose": [10, 10, 17, 22, 20, 20, 20], "at_275_°C_where_the_cycles_give_no_growth": {"left_on_each_nm2": {"Si*": 9.9, "CH3*": 7.8, "SiCH3*": 0.99}, "most_limiting_step": "None was confirmed. Making CH3* → CH2* + H* ten times faster both ways raises the growth a few cycles later from 0.09 to 0.61, the most of 11 tried that pile up no residue, but that gain fades. Over the last 20 of 200 more cycles the mean growth is 0.02 with that haste, and 0.071 without. No other step was followed so long."}}, "r²SCAN+rVV10": {"outcomes": {"50 to 225 °C": "no growth of NiSi2", "250 to 300 °C": "no growth of NiSi2, with solid SiC favoured", "325 to 450 °C": "self-limited growth, with solid C favoured", "475 to 500 °C": "self-limited growth, with solid SiC favoured", "525 to 575 °C": "no growth of NiSi2, with solid C favoured", "600 to 650 °C": "self-limited growth, with solid C favoured"}, "°C": [100, 150, 200, 250, 300, 350, 400], "Ni in a cycle": [0.033, 0, 0, 0, 0.087, 0.82, 1.9], "Si in a cycle": [0, 0, 0, 0, 0.17, 1.6, 3.9], "Ni from the precursor alone, with no sink for its carbon": [0.0063, 0, 0, 0, 0, 0, 0], "Ni from the precursor alone, if its residues can form solids, and its carbon graphite, with no barrier": [0.0063, 0, 0, 0, 0, 0, 0], "still_changing_in_the_last_cycle": "100 to 125, 200, 275 and 500 to 550 °C", "earlier_cycles_that_did_grow_where_the_last_doesn't,_if_ten_or_more": {"125 °C": 10, "150 °C": 23, "175 °C": 12}, "C left in broken ligands by its first dose": [7.2, 9.8, 16, 16, 16, 16, 15], "at_300_°C_where_the_cycles_give_no_growth": {"left_on_each_nm2": {"Si*": 15, "CH3*": 7.8, "SiCH3*": 0.42, "H*": 0.33}, "most_limiting_step": "CH3* → CH3(g), in the dose and purge of SiH3CH3. Its barrier on the bare face is 2.71 eV. Made ten times faster both ways, it raises the growth a few cycles later from 0.087 to 0.34, the most of 9 tried that pile up no residue. Over the last 20 of 200 more cycles the mean growth is 0.31 with that haste, and 0.087 without."}}, "optB88-vdW": {"outcomes": {"50 to 125 °C": "no growth of NiSi2", "150 to 275 °C": "no growth of NiSi2, with solid C favoured", "300 to 425 °C": "self-limited growth, off the film's composition, with solid C favoured", "450 to 625 °C": "self-limited growth, with solid C favoured", "650 °C": "self-limited growth"}, "°C": [100, 150, 200, 250, 300, 350, 400], "Ni in a cycle": [0, 0.034, 0, 0, 0.3, 1.9, 2.7], "Si in a cycle": [0, 0.034, 0.0061, 0.065, 0.39, 1.9, 3.0], "Ni from the precursor alone, with no sink for its carbon": [0, 0, 0, 0, 0, 0, 0], "Ni from the precursor alone, if its residues can form solids, and its carbon graphite, with no barrier": [0, 0, 0, 0, 0, 0, 0], "still_changing_in_the_last_cycle": "150 to 225, 275 and 400 to 500 °C", "earlier_cycles_that_did_grow_where_the_last_doesn't,_if_ten_or_more": {"225 °C": 30, "250 °C": 21, "275 °C": 15}, "C left in broken ligands by its first dose": [10, 10, 11, 18, 20, 20, 20], "at_275_°C_where_the_cycles_give_no_growth": {"left_on_each_nm2": {"CH3*": 7.8, "Si*": 3.7, "SiCH3*": 1.6}, "most_limiting_step": "CH3* → CH3(g), in the dose and purge of SiH3CH3. Its barrier on the bare face is 2.69 eV. Made ten times faster both ways, it raises the growth a few cycles later from 0.053 to 0.35, the most of 10 tried that pile up no residue. Over the last 20 of 200 more cycles the mean growth is 0.34 with that haste, and 0.058 without."}}, "RPBE": {"outcomes": {"50 to 650 °C": "no growth of NiSi2"}, "°C": [100, 150, 200, 250, 300, 350, 400], "Ni in a cycle": [0, 0, 0, 0, 0, 0, 0], "Si in a cycle": [0, 0, 0, 0, 0, 0, 0], "Ni from the precursor alone, with no sink for its carbon": [0, 0, 0, 0, 0, 0, 0], "Ni from the precursor alone, if its residues can form solids, and its carbon graphite, with no barrier": [0, 0, 0, 0, 0, 0, 0], "still_changing_in_the_last_cycle": "625 °C", "C left in broken ligands by its first dose": [0, 0, 0, 0, 0, 0, 0], "at_400_°C_where_the_cycles_give_no_growth": {"left_on_each_nm2": {"Si*": 1.5}, "most_limiting_step": "NiCp2* → Ni(Cp)* + (Cp)*, in the dose and purge of NiCp2. Its barrier on the bare face is 0.68 eV. Made ten times faster both ways, it raises the growth a few cycles later from 1.7e-05 to 0.00017, the most of 12 tried that pile up no residue. Over the last 20 of 200 more cycles the mean growth is 0.00017 with that haste, and 1.7e-05 without."}}, "rev-vdW-DF2, if every adsorbate crowds every other": {"50 to 175 °C": "no growth of NiSi2", "200 to 450 °C": "no growth of NiSi2, with solid C favoured", "475 °C": "self-limited growth, with solid C favoured", "500 to 525 °C": "no growth of NiSi2, with solid C favoured", "550 to 625 °C": "no growth of NiSi2", "650 °C": "no growth of NiSi2; the precursor by itself deposits more if its residues can form Ni3C (which is unstable to its elements at 300 °C, and so stands for an impure film)"}}, "one_simulated_cycle": {"about": "Cycle 71 of rev-vdW-DF2's simulation at 350 °C, on each nm². Only the largest amounts are given.", "doses": [{"dose": "NiCp2", "gases_given_off_less_taken_up": {"CpH(g)": 3.6, "NiCp2(g)": -2.5, "C2H4(g)": 0.95, "CH3(g)": 0.14, "C2H2(g)": 0.074}, "left_after_its_purge": {"CH3*": 2.2, "cyclo[CCHCHCHCH]*": 1.3, "Si*": 0.47, "Ni(cyclo[CCHCHCHCH])*": 0.068}, "change_in_solids": {"NiSi(s)": 4.0, "NiSi2(s)": -1.6}}, {"dose": "SiH3CH3", "gases_given_off_less_taken_up": {"H2(g)": 3.7, "SiH3CH3(g)": -3.1, "CpH(g)": 1.4, "C2H4(g)": 0.41, "CH3(g)": 0.12, "CH3CHCH2(g)": 0.018, "C2H2(g)": 0.011}, "left_after_its_purge": {"CH3*": 4.3, "Si*": 1.2}, "change_in_solids": {"NiSi2(s)": 2.3, "NiSi(s)": -2.1}}]}, "simulated_window_up_to_400_°C": {"rev-vdW-DF2": "none", "r²SCAN+rVV10": "none", "optB88-vdW": "none", "RPBE": "none", "agreement": "No functional has one.", "rev-vdW-DF2, if every adsorbate crowds every other": "none", "self-limited growth, without the window's other conditions": {"rev-vdW-DF2": "300 to 400 °C", "r²SCAN+rVV10": "325 to 400 °C", "optB88-vdW": "300 to 400 °C", "RPBE": "none"}}}